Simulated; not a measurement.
{"formula": "AgO", "space_group": "I4_1/a", "property": "relaxed structure and formation energy", "method": {"name": "r²SCAN", "program": "dft", "known_error": "On oxides and halides in our tests, it missed measured formation enthalpies by 0.07 eV per atom and volumes by 1% on average. Its competing phases and elements may have used any of our builds. Put on one zero, their energies agreed within 0.13 meV per atom in nine of ten, but about one magnetic run in fifty ended in another state."}, "notes": ["A learned potential took the relaxation's first steps, and DFT finished it. No distortion of lower symmetry was looked for, except any that an order of spins or orbitals brings, so the crystal may be unstable against one.", "The hull is built from a list of measured and predicted phases of these elements, in the same method. Most of those were relaxed by a learned potential and then loosely by DFT, which in a few left the potential's cell as it was.", "In our tests the cohesive energies of 22 transition metals missed by 0.4 eV per atom on average, and a compound carries its elements' errors in proportion.", "A label such as Ag1 counts that element's sites, in the structure's order.", "The formation energy is relative to fcc Ag and O₂ molecules."], "caution": "Some of these results are doubtful; see the notes after them.", "structure": {"origin_choice": 2, "cell": {"a": 6.829, "c": 9.225}, "sites": [["Ag", "8c", 0, 0, 0], ["Ag", "8d", 0, 0, 0.5], ["O", "16f", 0.0836, 0.009, 0.2112]], "relaxed_in": "r²SCAN", "before_relaxation": {"source": "a measured one from the Crystallography Open Database", "space_group": "I4_1/a", "origin_choice": 2, "cell": {"a": 6.833, "c": 9.122}, "sites": [["Ag", "8c", 0, 0, 0], ["Ag", "8d", 0, 0, 0.5], ["O", "16f", 0.0798, 0.013, 0.2128]]}}, "values": {"formation_energy_eV_per_atom": -0.152, "energy_above_hull_meV_per_atom": 0, "cohesive_energy_eV_per_atom": 3.01, "band_gap_eV": 0.24, "gap_is_direct": false, "least_direct_gap_eV": 0.47, "density_g_per_cm3": 7.65, "volume_Å3_per_atom": 13.44, "magnetic_order": "none", "dimensions_of_bonding": 3, "is_polar": false, "nearest_neighbours_Å": {"Ag–O": 2.03}, "neighbours": {"Ag1": "6 O (4 at 2.03 and 2 at 2.83 Å) [AgO₄ square]", "Ag2": "6 O (2 at 2.13, 2 at 2.73 and 2 at 2.91 Å, the nearest two 180° apart) [2 more O at 3.45 Å]", "O": "6 Ag (3 at 2.03 to 2.13 and 3 at 2.73 to 2.91 Å)"}, "shortest_distances_of_other_pairs_Å": {"Ag–Ag": 3.34}, "lowest_mixture_of_other_formulas": [{"formula": "Ag4O3", "space_group": "I4_1/amd", "share_of_atoms": 0.875, "formation_energy_eV_per_atom": -0.132, "structure_is_by_analogy": true}, {"formula": "O2", "space_group": "C2/m", "share_of_atoms": 0.125, "formation_energy_eV_per_atom": -0.028, "structure_is_from": "the Materials Project"}], "energy_above_that_mixture_meV_per_atom": -33}, "measured": ["Measured at an unlisted temperature: a = 6.833 Å and c = 9.122 Å (Yvon et al., Journal of Solid State Chemistry, 1986; COD 1509487). The relaxed volume is 1.0% larger. In the measured cell, the relaxed fractional coordinates put every atom within 0.04 Å of its measured place.", "Measured on AgO (monoclinic, P21/c): band gap 0.7 eV.", "Measured on AgO (P21/c): band gap 1.1 eV (upper end of a quoted experimental range).", "Measured on AgO (P21/c): band gap 1.0 eV (lower end of a quoted experimental range).", "Measured on Ag2O2 (P21/c): density 7.44 g/cm³ (293 K).", "Measured on AgO (P21/c): density 7.5 g/cm³ (298 K).", "Measured on Ag2O2 (P21/c): formation enthalpy -24.28 kJ/mol.", "Measured on Ag2O2 (P21/c): formation enthalpy -24.27 kJ/mol.", "Measured on Ag2O2 (P21/c): formation enthalpy -24.3 kJ/mol (single crystal, 298 K).", "Measured: volume 13.31 Å³/atom (diffraction)."], "notes_on_the_results": {"notes": ["With a gap as narrow as this crystal's, r²SCAN can put the wrong valley lowest, as it does in Ge.", "Through its 6 O, each Ag shares edges with 12 Ag, and corners with 6 Ag (Ag–O–Ag 151 to 155°).", "Another structure of this formula, a measured one (COD 1509688) in space group P2_1/c, lies 3 meV per atom below the crystal, which counts as a tie, and has nearly the same volume.", "The relaxed crystal is itself among the listed phases, one from the Materials Project, and the Materials Project or the COD lists a sample in its space group.", "No lower state came from starting with parallel or opposed spins.", "The band gap is indirect, from Γ to a point near k = (0.07, 0.22, 0.63). The least direct gap lies at a point near k = (0, 0, 0.5). Here k is in the reciprocal axes of the conventional cell.", "In r²SCAN, a gap as narrow as this crystal's is often half the real one, or less."]}, "run_times": {"relaxation_and_ground_state": ["r²SCAN single point, 5 runs (16 atoms): from 7 s (4×4×4 k-mesh, light settings) to 16 s (6×6×6 k-mesh) on 4 vCPUs (AMD EPYC), summing to 57 s.", "r²SCAN single point (16 atoms, 4×4×4 k-mesh, spin-polarised, light settings): 10 s on 16 vCPUs (AMD EPYC).", "r²SCAN relaxation (16 atoms, 108 k-points, 6 steps): 7 s on 16 vCPUs (AMD EPYC).", "r²SCAN single point with band energies (16 atoms, 5×5×5 k-mesh, bands at 79 k-points): 7 s on 16 vCPUs (AMD EPYC).", "r²SCAN single point with band energies, 2 runs (16 atoms, 5×5×5 k-mesh): 10 s (bands at 24 k-points) and 12 s (bands at 15 k-points) on 4 vCPUs (AMD EPYC).", "Together these used 12 vCPU-minutes."]}}